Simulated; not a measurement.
{"formula": "In2WO4", "space_group": "P-3m1", "property": "electronic permittivity and Born charges", "method": {"name": "HSE06 perturbation theory, with the ions held, on the structure from r²SCAN+U (U = 3 eV on W)", "program": "dft", "known_error": "In our tests of HSE06 on 19 crystals without moments, the electronic permittivity was typically 2% from the measured one, and at worst 35% too low."}, "notes": ["The indices and the reflectance, at normal incidence, hold well below the gap and above the vibrations, and the polarisability is by Clausius and Mossotti's relation. A single permittivity is a mean over directions, and the single index and the reflectance follow from the mean electronic permittivity. The principal indices are listed lowest first, and the birefringence is their spread.", "Tensors have x along a and y in the plane of a and b, and a Born tensor is that of the atom at its site's listed position, with a row for each direction of the field. An element's sites are numbered in the structure's order.", "The values leave out spin–orbit coupling.", "The remaining notes are on the crystal's structure and ground state.", "In our tests on oxides, the gap in r²SCAN with a U missed measured ones by 0.5 eV on average, and was about as often too wide as too narrow."], "caution": "Some of these results are doubtful; see the notes after them.", "structure": {"cell": {"a": 6.162, "c": 8.229}, "sites": [["In", "1a", 0, 0, 0], ["In", "1b", 0, 0, 0.5], ["In", "2d", "1/3", "2/3", 0.1839], ["W", "2d", "1/3", "2/3", 0.6731], ["O", "2d", "1/3", "2/3", 0.454], ["O", "6i", 0.1766, 0.8234, 0.7461]], "relaxed_in": "r²SCAN+U (U = 3 eV on W)", "starting_structure": "a guess, made by putting other elements into another crystal's structure, and relaxing or resizing it with learned potentials"}, "values": {"electronic_permittivity": 4.73, "refractive_index": 2.18, "principal_refractive_indices": [2.106, 2.209, 2.209], "birefringence": 0.103, "reflectance_below_the_gap": 0.137, "electronic_polarisability_Å3_per_formula_unit": 17.9, "electronic_permittivity_tensor": [[4.88, 0, 0], [0, 4.88, 0], [0, 0, 4.44]], "born_charges_e": [{"site": "In1", "mean": 2.25, "tensor": [[1.82, 0, 0], [0, 1.82, 0], [0, 0, 3.11]]}, {"site": "In2", "mean": 1.99, "tensor": [[1.85, 0, 0], [0, 1.85, 0], [0, 0, 2.27]]}, {"site": "In3", "mean": 2.03, "tensor": [[1.67, 0, 0], [0, 1.67, 0], [0, 0, 2.74]]}, {"site": "W", "mean": 4.13, "tensor": [[4.27, 0, 0], [0, 4.27, 0], [0, 0, 3.86]]}, {"site": "O1", "mean": -2.02, "tensor": [[-0.74, 0, 0], [0, -0.74, 0], [0, 0, -4.59]]}, {"site": "O2", "mean": -2.09, "tensor": [[-2.99, 1.12, 0.78], [1.12, -1.7, -0.45], [0.63, -0.37, -1.57]]}]}, "ground_state": {"method": "r²SCAN+U", "program": "dft", "energy_above_hull_meV_per_atom": 228, "magnetic_order": "none"}, "notes_on_the_results": {"notes": ["The structure's stability wasn't tested in HSE06. In r²SCAN+U a vibration at Γ is imaginary, at 77i cm⁻¹.", "The remaining notes are on the crystal's structure and ground state.", "The lowest calculated mixture of competing phases rests on the fitted energy of W, with which that metal's compounds are usually off by 0.1 eV for each of its atoms, and seldom by over 0.3. Alloys and other metal-rich compounds of W are left out in r²SCAN+U, and one of them might lower the mixture."]}, "run_times": {"this_property": ["HSE06 single point (14 atoms, 18 k-points): 11 s on 16 vCPUs (AMD EPYC).", "HSE06 DFPT permittivity and Born charges with their ground state (14 atoms, 18 k-points, further k-points of its own for the field's response): 55 s on 16 vCPUs (AMD EPYC).", "Together these used 18 vCPU-minutes."]}}